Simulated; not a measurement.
{"formula": "Sr6Ag5Ga", "space_group": "Immm", "property": "Bader charges", "method": {"name": "r²SCAN, with Bader's analysis of the density", "program": "our DFT code", "known_error": "In our tests on over 100 crystals, our DFT code's and VASP's mean charges of an element differed by 0.01 e in the median, and by about 0.3 e at most, in perchlorates, where our DFT code's match a calculation with all the electrons."}, "notes": ["A Bader charge is not an oxidation state: in a salt it's usually smaller, and in an alloy it also counts how the atoms share the space.", "Our own script averages the atoms' charges, and gives any maximum of the density on a bond between two like atoms of a non-metal or metalloid to those atoms.", "Electrons between the atoms, as in an electride, count as an atom's unless the density has a maximum there."], "values": {"mean_charges_e": {"Sr": 1.29, "Ag": -1.24, "Ga": -1.51}, "mean_basin_volumes_Å3": {"Sr": 21.4, "Ag": 37.5, "Ga": 38.9}}, "structure": {"cell": {"a": 5.498, "b": 7.794, "c": 16.547}, "sites": [["Sr", "4g", 0, 0.2542, 0], ["Sr", "8l", 0, 0.2477, 0.3352], ["Ag", "2b", 0, 0.5, 0.5], ["Ag", "4i", 0, 0, 0.1668], ["Ag", "4j", 0.5, 0, 0.3332], ["Ga", "2c", 0.5, 0.5, 0]], "relaxed_in": "r²SCAN", "starting_structure": "a calculated one from the Alexandria database"}, "ground_state": {"method": "r²SCAN", "program": "our DFT code", "energy_above_hull_meV_per_atom": 65, "magnetic_order": "none"}, "run_times": {"this_property": ["Our DFT code, r²SCAN single point with Bader charges (12 atoms, 243 k-points): 13 s on 16 vCPUs (AMD EPYC)."]}}